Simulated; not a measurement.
{"formula": "KGd2CuSe4", "space_group": "Cmcm", "property": "phonon spectrum", "method": {"name": "harmonic phonons by finite displacements in r²SCAN+rVV10", "program": "The DFT code for the forces and phonopy 4.13 for the interpolation, with our own scripts for the force constants and sums", "known_error": "In our tests of r²SCAN on magnetic insulators, mostly with a U, the highest optical frequency at Γ, without any longitudinal shift, was typically 1% from the measured one and at worst 35% (17 crystals), and the entropy, which lacks the spins' part, up to 22% too low (4)."}, "notes": ["The force constants are from frozen waves at 6 distinct wavevectors, on a superlattice that is at least 8 Å across.", "The LO–TO splitting is from Born charges and ε∞ found by perturbation theory with PBEsol, on the crystal as relaxed in PBEsol, so the longitudinal modes and the highest frequency are less sure than the rest.", "The optical frequencies at Γ are without the shift of the longitudinal modes.", "On a superlattice under 10 Å across the displacements may be off by 5% or more, since it has few of the long waves on which they rest.", "The sums over the modes are given whether or not the crystal survives to each temperature, and leave out anharmonicity, thermal expansion and the spins' part.", "An instability between the calculated wavevectors could be missed, as could a weak one to a uniform strain.", "The Debye temperature is that of a Debye spectrum with the same mean frequency, and can lie far from the usual one, which rests on the sound waves.", "The dispersion's lines are in the reciprocal axes of the conventional cell, and run from Γ up to the wave that doubles the primitive cell. A point with * is interpolated, which is least sure for the lowest branches, and can make a real mode imaginary. At ζ = 0 the longitudinal modes have their shift for that direction. On a superlattice under 10 Å across, a low mode with * can be off by half or more, as one was in our test of HfVGe.", "Wavevectors q are in the reciprocal axes of the conventional cell. After ≡ comes the shortest equivalent one.", "The remaining notes are on the crystal's structure and ground state.", "r²SCAN+rVV10 can choose the wrong magnetic order, or give one to a crystal that really has none."], "caution": "The crystal's structure or ground state is in some doubt; see the notes after the results.", "structure": {"cell": {"a": 4.115, "b": 13.994, "c": 14.285}, "sites": [["K", "4c", 0, 0.1108, 0.25], ["Gd", "8f", 0, 0.3652, 0.0639], ["Cu", "4c", 0, 0.8402, 0.25], ["Se", "4a", 0, 0, 0], ["Se", "4c", 0, 0.4357, 0.25], ["Se", "8f", 0, 0.2664, 0.6143]], "relaxed_in": "r²SCAN+rVV10", "starting_structure": "a calculated one from the Materials Project"}, "values": {"has_imaginary_modes": false, "highest_frequency_cm-1": 215, "optical_frequencies_at_gamma_cm-1": [25, 39, 52, 65, 66, 67, 72, 72, 72, 74, 74, 88, 97, 100, 102, 110, 111, 112, 114, 117, 118, 135, 135, 135, 137, 141, 145, 146, 149, 153, 161, 163, 167, 170, 171, 171, 175, 176, 177, 182, 190, 193, 197, 199, 211], "highest_longitudinal_frequency_at_gamma_cm-1": 213, "frequencies_at_zone_boundary_cm-1": {"q = (0, 0, 1/2)": [19, 19, 24, 24, 44, 44, 61, 61, 65, 65, 73, 73, 81, 81, 91, 91, 98, 98, 110, 110, 117, 117, 117, 117, 135, 135, 139, 139, 139, 139, 148, 148, 161, 161, 162, 162, 172, 172, 177, 177, 179, 179, 192, 192, 199, 199, 212, 212], "q = (1, 0, 1/2) ≡ (0, 1, 1/2)": [33, 33, 50, 50, 55, 55, 58, 58, 65, 65, 67, 67, 74, 74, 82, 82, 97, 97, 109, 109, 116, 116, 117, 117, 136, 136, 137, 137, 139, 139, 145, 145, 162, 162, 163, 163, 175, 175, 177, 177, 179, 179, 192, 192, 201, 201, 210, 210], "q = (1, 0, 0) ≡ (0, 1, 0)": [33, 43, 50, 52, 52, 55, 55, 62, 62, 63, 64, 64, 66, 75, 81, 91, 98, 103, 105, 108, 114, 116, 117, 118, 134, 135, 136, 137, 141, 141, 143, 145, 158, 161, 165, 167, 168, 176, 178, 178, 179, 184, 190, 192, 196, 202, 208, 215], "q = (1/2, 1/2, 0)": [60, 62, 63, 66, 66, 72, 73, 74, 77, 80, 84, 86, 86, 88, 94, 98, 104, 105, 105, 106, 112, 113, 123, 124, 141, 143, 151, 151, 152, 154, 154, 156, 160, 161, 162, 164, 167, 169, 176, 177, 179, 181, 185, 187, 192, 192, 194, 194], "q = (1/2, 1/2, 1/2)": [61, 61, 63, 63, 72, 72, 73, 73, 82, 82, 86, 86, 88, 88, 91, 91, 96, 96, 112, 112, 112, 112, 124, 124, 142, 142, 151, 151, 153, 153, 155, 155, 160, 160, 163, 163, 165, 165, 178, 178, 181, 181, 188, 188, 190, 190, 194, 194]}, "dispersion_cm-1": {"(ζ, 0, 0)": {"ζ = 0": [0, 0, 0, 25, 39, 52, 65, 67, 67, 72, 72, 72, 74, 74, 88, 97, 100, 102, 110, 111, 112, 114, 118, 118, 135, 135, 137, 141, 141, 145, 149, 153, 161, 163, 167, 170, 171, 171, 172, 175, 177, 182, 190, 193, 197, 197, 199, 211], "ζ = 1/2*": [60, 62, 63, 66, 70, 72, 72, 74, 78, 78, 84, 84, 88, 88, 93, 95, 104, 104, 104, 105, 113, 115, 124, 126, 143, 147, 147, 151, 151, 153, 155, 157, 157, 161, 163, 164, 164, 172, 176, 177, 180, 180, 186, 186, 191, 192, 194, 195], "ζ = 1": [33, 43, 50, 52, 52, 55, 55, 62, 62, 63, 64, 64, 66, 75, 81, 91, 98, 103, 105, 108, 114, 116, 117, 118, 134, 135, 136, 137, 141, 141, 143, 145, 158, 161, 165, 167, 168, 176, 178, 178, 179, 184, 190, 192, 196, 202, 208, 215]}, "(0, ζ, 0)": {"ζ = 0": [0, 0, 0, 25, 39, 52, 66, 66, 67, 72, 72, 72, 74, 74, 88, 97, 100, 102, 110, 111, 114, 114, 117, 118, 135, 135, 137, 139, 141, 145, 146, 149, 153, 161, 167, 168, 171, 171, 175, 176, 177, 182, 190, 193, 197, 199, 203, 213], "ζ = 1/2*": [21, 30, 39, 39, 45, 53, 54, 60, 64, 65, 68, 71, 73, 82, 82, 96, 99, 101, 105, 109, 116, 116, 117, 117, 135, 136, 136, 137, 141, 144, 144, 147, 155, 161, 165, 166, 170, 172, 175, 177, 178, 188, 190, 193, 196, 201, 204, 214], "ζ = 1": [33, 43, 50, 52, 52, 55, 55, 62, 62, 63, 64, 64, 66, 75, 81, 91, 98, 103, 105, 108, 114, 116, 117, 118, 134, 135, 136, 137, 141, 141, 143, 145, 158, 161, 165, 167, 168, 176, 178, 178, 179, 184, 190, 192, 196, 202, 208, 215]}, "(0, 0, ζ)": {"ζ = 0": [0, 0, 0, 27, 39, 52, 65, 66, 67, 72, 72, 74, 74, 75, 88, 99, 100, 102, 110, 112, 113, 114, 117, 118, 135, 135, 135, 137, 141, 145, 146, 149, 155, 162, 163, 170, 171, 171, 175, 176, 177, 182, 190, 193, 197, 199, 205, 211], "ζ = 1/4*": [11, 12, 21, 26, 34, 56, 60, 65, 66, 68, 72, 73, 78, 78, 92, 95, 96, 102, 109, 111, 116, 116, 117, 118, 135, 135, 136, 138, 140, 143, 147, 149, 157, 162, 163, 166, 171, 173, 176, 176, 177, 181, 191, 193, 197, 199, 208, 213], "ζ = 1/2": [19, 19, 24, 24, 44, 44, 61, 61, 65, 65, 73, 73, 81, 81, 91, 91, 98, 98, 110, 110, 117, 117, 117, 117, 135, 135, 139, 139, 139, 139, 148, 148, 161, 161, 162, 162, 172, 172, 177, 177, 179, 179, 192, 192, 199, 199, 212, 212]}}, "density_of_states": {"bin_width_cm-1": 20, "percent_of_modes": [0, 2, 6, 16, 13, 10, 8, 15, 15, 14, 2]}, "mean_frequency_cm-1": 126, "mean_frequency_by_element_cm-1": {"K": 119, "Gd": 105, "Cu": 118, "Se": 140}, "debye_temperature_of_the_mean_frequency_K": 241, "widest_gap_cm-1": 0, "zero_point_energy_meV_per_atom": 23.4, "vibrational_free_energy_meV_per_atom": {"50 K": 22, "100 K": 17, "200 K": -8, "298 K": -44, "600 K": -199, "1000 K": -464}, "vibrational_entropy_J_per_K_mol_atoms": {"50 K": 5.5, "100 K": 15.8, "200 K": 30.6, "298 K": 40.0, "600 K": 57.2, "1000 K": 69.8}, "isochoric_heat_capacity_J_per_K_mol_atoms": {"50 K": 10.3, "100 K": 18.8, "200 K": 23.1, "298 K": 24.1, "600 K": 24.7, "1000 K": 24.9}, "isochoric_specific_heat_at_298_K_J_per_g_K": 0.263, "mean_on_site_force_constant_N_per_m": {"K": 35, "Gd": 119, "Cu": 59, "Se": 102}, "rms_displacement_along_one_axis_at_298_K_Å": {"K": 0.137, "Gd": 0.091, "Cu": 0.119, "Se": 0.099}, "rms_displacement_along_one_axis_at_0_K_Å": {"K": 0.064, "Gd": 0.035, "Cu": 0.052, "Se": 0.043}, "rms_displacement_by_axis_at_298_K_Å": {"K": {"a": 0.115, "b": 0.12, "c": 0.17}, "Gd": {"a": 0.083, "b": 0.095, "c": 0.094}, "Cu": {"a": 0.122, "b": 0.122, "c": 0.111}, "Se": {"a": 0.089, "b": 0.1, "c": 0.107}}}, "ground_state": {"method": "r²SCAN+rVV10", "program": "dft", "energy_above_hull_meV_per_atom": 0, "magnetic_order": "antiferromagnetic"}, "notes_on_the_results": {"notes": ["The zone's boundary is listed only where a wave doubles the cell. The softest mode there has 45% of its kinetic energy on Gd and 43% on Se, and moves the atoms mostly along b. Se moves furthest.", "The spectrum has no gap wider than 6 cm⁻¹.", "The forces are those of its calculated antiferromagnetic order at 0 K.", "The remaining notes are on the crystal's structure and ground state.", "At its size, the gap in r²SCAN+rVV10 is typically 20 to 40% too narrow, by our tests, and can be under half the real one."]}, "run_times": {"this_property": ["r²SCAN+rVV10 single point, 71 runs (spin-polarised): from 36 s (16 atoms, 64 k-points) to 1.9 min (32 atoms, 32 k-points) on 16 vCPUs (AMD EPYC), summing to 98 min.", "PBEsol single point, 2 runs (16 atoms, spin-polarised): 28 s (24 k-points) and 60 s (96 k-points) on 4 vCPUs (AMD EPYC).", "PBEsol relaxation (16 atoms, 48 k-points, spin-polarised, 5 steps): 30 s on 16 vCPUs (AMD EPYC).", "PBEsol single point with band energies, 2 runs (16 atoms, 96 k-points, spin-polarised): 27 s (bands at 15 k-points) and 49 s (bands at 84 k-points) on 16 vCPUs (AMD EPYC).", "PBEsol DFPT permittivity and Born charges with their ground state (16 atoms, 80 k-points, further k-points of its own for the field's response, spin-polarised): 4.8 min on 16 vCPUs (AMD EPYC).", "phonopy, phonon spectrum and thermal properties from given force constants (16 atoms): 3 s on 4 vCPUs (AMD EPYC).", "phonopy, phonon density of states from given force constants (16 atoms): 2 s on 4 vCPUs (AMD EPYC).", "phonopy, phonon dispersion from given force constants (16 atoms): 1 s on 4 vCPUs (AMD EPYC).", "Together these used 28 vCPU-hours."]}}